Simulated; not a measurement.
{"formula": "Nb6Cr5Mn", "space_group": "Immm", "property": "orbital make-up of the electronic states", "method": {"name": "r²SCAN, with Löwdin's projections of the states", "program": "our DFT code", "known_error": "In our tests on 61 crystals, our DFT code and VASP agreed within 0.05 eV on a centre and 1 point on a share nine times in ten, but another choice of orbitals often changes a share by 10 to 60% of itself, and typically moves a centre by 0.1 eV, or by 0.3 for an early metal's d and 0.7 for a metal's p."}, "notes": ["Our DFT code projects the states on free atoms' orbitals, made orthogonal by Löwdin's method, and our own script averages over energy, so counts and shares are approximate.", "A shell's centre is the mean energy of the middle 80% of its filled states, over all its element's atoms, and its marks are the means around their 10% and 90% points. Its count includes its share of the bonds, so a formally empty shell has one too.", "Energies are from the Fermi level, and states are counted down to −12 eV, or −17 for Nb 4d and Cr 3d. A shell may have gaps between its marks, so its centre is a mean and needn't be a level. Weight in a distant band can pull a mark far out, and the centre too.", "Densities of states are of both spins, and are converged to about 5%, except beside narrow peaks and in dips. Those at the Fermi level are averaged over about 0.1 eV, so beside a steep edge they take in its tail.", "The rest of the states lies in shells that aren't named, such as most elements' outer s, or in no orbital, as between the atoms. Most metals' empty p shells aren't projected on, so their neighbours' counts and shares take in part of that weight.", "The remaining notes are on the crystal's structure and ground state.", "r²SCAN puts the magnetic metals Cr, Fe and Co too low in energy beside many of their compounds, so one that has been made can seem unstable, most of all where that element is among its competing phases.", "r²SCAN can give a metal moments that are too large, or that the real one lacks, and can choose the wrong order."], "values": {"filled_shells": {"Nb 4d": {"electrons_per_atom": 4.2, "centre_eV": -2.22, "lower_mark_eV": -3.8, "upper_mark_eV": -0.6}, "Cr 3d": {"electrons_per_atom": 5.1, "centre_eV": -1.58, "lower_mark_eV": -3.2, "upper_mark_eV": -0.4}, "Mn 3d": {"electrons_per_atom": 5.9, "centre_eV": -1.69, "lower_mark_eV": -3.2, "upper_mark_eV": -0.5}}, "states_at_the_fermi_level_per_eV_per_atom": 0.82, "mean_states_per_eV_per_atom_in_ranges_from_the_fermi_level": {"−1.5 to 0 eV": 1.43, "−0.3 to 0 eV": 1.03, "0 to 0.3 eV": 0.64, "0 to 1.5 eV": 0.66}, "shares_at_the_fermi_level_percent": {"Cr 3d": 49, "Nb 4d": 30, "Mn 3d": 6, "the rest": 15}, "states_at_the_fermi_level_per_eV_per_atom_of_its_element": {"Nb 4d": 0.5, "Cr 3d": 0.96, "Mn 3d": 0.59}}, "structure": {"cell": {"a": 4.378, "b": 6.194, "c": 13.115}, "sites": [["Nb", "4g", 0, 0.2517, 0], ["Nb", "8l", 0, 0.2491, 0.3342], ["Cr", "2b", 0, 0.5, 0.5], ["Cr", "4i", 0, 0, 0.1664], ["Cr", "4j", 0.5, 0, 0.3329], ["Mn", "2c", 0.5, 0.5, 0]], "relaxed_in": "r²SCAN", "starting_structure": "a guess, made by putting other elements into a known structure and scaling its cell"}, "ground_state": {"method": "r²SCAN", "program": "our DFT code", "energy_above_hull_meV_per_atom": 147, "magnetic_order": "ferromagnetic"}, "notes_on_the_results": {"notes": ["Within 1.5 eV of the Fermi level the density of states, per eV and atom and averaged over about 0.1 eV, is highest (1.98) at −1.05 eV. It stays above half of that from −2.58 to −0.12 eV, which reaches beyond those 1.5 eV. Within 1.5 eV of the Fermi level it is lowest (0.39) at +0.70 eV."]}, "run_times": {"this_property": ["Our DFT code, r²SCAN single point with density of states (12 atoms, 9×9×9 k-mesh, 16×16×16 k-mesh for the density of states, spin-polarised): 3.3 min on 16 vCPUs (AMD EPYC)."]}}